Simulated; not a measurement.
{"formula": "V5CoIr4", "space_group": "P4/mmm", "property": "relaxed structure and formation energy", "method": {"name": "r²SCAN", "program": "dft", "known_error": "On magnetic metals in our tests, it missed measured formation enthalpies by 0.08 eV per atom and volumes by 2% on average. Its competing phases and elements may have used any of our builds. Put on one zero, their energies agreed within 0.13 meV per atom in nine of ten, but about one magnetic run in fifty ended in another state."}, "notes": ["A learned potential took the relaxation's first steps, and DFT finished it. No distortion of lower symmetry was looked for, except any that an order of spins or orbitals brings, so the crystal may be unstable against one.", "The values with spin–orbit coupling rest on a further run, with no atom moved and the spins started along c. All the others leave it out.", "The hull is built from a list of measured and predicted phases of these elements, in the same method. Most of those were relaxed by a learned potential and then loosely by DFT, which in a few left the potential's cell as it was.", "In our tests the cohesive energies of 22 transition metals missed by 0.4 eV per atom on average, and a compound carries its elements' errors in proportion.", "The states at the Fermi level are averaged over about 0.1 eV.", "A label such as V1 counts that element's sites, in the structure's order.", "The formation energy is relative to bcc V, ferromagnetic fcc Co (lower in r²SCAN than its usual form) and fcc Ir.", "Our list of phases has no other structure of this formula, so none was compared.", "r²SCAN puts the magnetic metals Cr, Fe and Co too low in energy beside many of their compounds, so one that has been made can seem unstable, most of all where that element is among its competing phases. In our tests, the formation energies of CoSb, Co₂P, Zr₂Co, HfCo₂, FeGe, FeSi and Cr₃Si lay about 0.1 to 0.2 eV per atom above measured ones, but those of Pt's alloys with Cr or Fe (CrPt₃, FePt, FePt₃ and Fe₃Pt) lay about as far below.", "r²SCAN can give a metal moments that are too large, or that the real one lacks, and can choose the wrong order."], "caution": "Some of these results are doubtful; see the notes after them.", "values": {"formation_energy_eV_per_atom": -0.458, "energy_above_hull_meV_per_atom": 79, "cohesive_energy_eV_per_atom": 6.12, "band_gap_eV": 0.0, "states_at_fermi_level_per_eV_per_atom": 0.92, "unenhanced_sommerfeld_coefficient_mJ_per_K2_per_mol_of_atoms": 2.17, "density_g_per_cm3": 13.44, "volume_Å3_per_atom": 13.38, "magnetic_order": "ferrimagnetic", "kind_of_order_is_decided_in_this_method": false, "net_moment_μB_per_formula_unit": 1.88, "formation_energy_with_spin_orbit_eV_per_atom": -0.458, "band_gap_with_spin_orbit_eV": 0.0, "states_at_fermi_level_with_spin_orbit_per_eV_per_atom": 0.91, "dimensions_of_bonding": 3, "is_polar": false, "nearest_neighbours_Å": {"V–Co": 2.5, "V–Ir": 2.6}, "neighbours": {"V1": "8 Ir at 2.64 Å and 4 V at 2.77 Å [cuboctahedron]", "V2": "8 Ir (4 at 2.68 and 4 at 2.69 Å) and 4 V at 2.77 Å [cuboctahedron]", "V3": "4 Co at 2.50 Å, 4 Ir at 2.60 Å and 5 V (4 at 2.77 and 1 at 3.12 Å)", "Co": "8 V at 2.50 Å and 4 Co at 2.77 Å [distorted cuboctahedron]", "Ir1": "8 V (4 at 2.64 and 4 at 2.68 Å) and 4 Ir at 2.77 Å [cuboctahedron]", "Ir2": "8 V (4 at 2.60 and 4 at 2.69 Å) and 4 Ir at 2.77 Å [cuboctahedron]"}, "shortest_distances_of_other_pairs_Å": {"Co–Ir": 3.28}, "lowest_mixture_of_other_formulas": [{"formula": "VIr", "space_group": "Cmmm", "share_of_atoms": 0.7, "formation_energy_eV_per_atom": -0.605, "structure_is_from": "the Materials Project"}, {"formula": "V3Ir", "space_group": "Pm-3n", "share_of_atoms": 0.2, "formation_energy_eV_per_atom": -0.563, "structure_is_from": "the Materials Project"}, {"formula": "Co", "share_of_atoms": 0.1}], "energy_above_that_mixture_meV_per_atom": 79}, "structure": {"cell": {"a": 2.768, "c": 17.467}, "sites": [["V", "1a", 0, 0, 0], ["V", "2g", 0, 0, 0.2066], ["V", "2g", 0, 0, 0.4107], ["Co", "1d", 0.5, 0.5, 0.5], ["Ir", "2h", 0.5, 0.5, 0.1017], ["Ir", "2h", 0.5, 0.5, 0.3123]], "relaxed_in": "r²SCAN", "before_relaxation": {"source": "a calculated one from the Alexandria database", "space_group": "P4/mmm", "cell": {"a": 2.737, "c": 18.051}, "sites": [["V", "1a", 0, 0, 0], ["V", "2g", 0, 0, 0.2049], ["V", "2g", 0, 0, 0.4089], ["Co", "1d", 0.5, 0.5, 0.5], ["Ir", "2h", 0.5, 0.5, 0.1023], ["Ir", "2h", 0.5, 0.5, 0.3078]]}}, "notes_on_the_results": {"notes": ["The magnetic order is undecided, since the lowest states are too close to rank with confidence."]}, "run_times": {"relaxation_and_ground_state": ["The learned potential PET-OMat, first guess at the structure, which DFT may not use (10 atoms): 7 s on 4 vCPUs (Intel Xeon).", "r²SCAN single point, 26 runs (10 atoms): from 12 s (392 k-points, light settings) to 58 s (392 k-points, spin-polarised, light settings) on 4 vCPUs (AMD EPYC), summing to 15 min.", "r²SCAN single point, 16 runs (20 atoms, spin-polarised, light settings): from 25 s (196 k-points) to 53 s (200 k-points) on 16 vCPUs (AMD EPYC), summing to 9.5 min.", "r²SCAN relaxation, 9 runs (10 atoms, spin-polarised): from 17 s (392 k-points, 6 steps) to 27 s (676 k-points, 5 steps) on 16 vCPUs (AMD EPYC), summing to 3.2 min.", "r²SCAN single point with band energies (10 atoms, 676 k-points, bands at 198 k-points, spin-polarised): 18 s on 16 vCPUs (AMD EPYC).", "r²SCAN single point with density of states (10 atoms, 162 k-points, 1,296-point k-mesh for the density of states, spin-polarised): 13 s on 16 vCPUs (AMD EPYC).", "r²SCAN+SOC single point with density of states (10 atoms, 162 k-points, 1,296-point k-mesh for the density of states): 37 s on 16 vCPUs (AMD EPYC).", "Together these used 4.7 vCPU-hours."]}}